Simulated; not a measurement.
{"material": "amorphous La₀.₈Mg₀.₂O₁.₀₂N₀.₂₅ on GaN", "family": "amorphous insulators on GaN and silicon carbide", "design": {"channel": "GaN", "host": "La", "guest": "Mg", "share": 0.2, "nitrogen": 0.2}, "what": "one periodic stack of partly crystallised La₀.₈Mg₀.₂O₁.₀₂N₀.₂₅ and GaN(0001), with two interfaces", "formula": "Ga120La36Mg9H18N134O51", "method": "Quenched from the melt with the learned potential PET-MAD, and partly relaxed in r²SCAN with the channel's inner planes held. The barriers use this stack's line-up, HSE06 edges for the channel, and dielectric-dependent PBE0 edges for the vibrating glass. The channel is two mirrored halves, whose backs are capped with hydrogen and face each other across a gap.", "check_against_measurements": {"summary": "Barriers for holes were compared with 18 photoemission values from three groups, mostly of simple oxides on GaN. A change of insulator within one group's values was 0.63 eV off, against 1.03 eV for predicting no change, but among the metal oxides alone it was hardly better than predicting no change. Barriers for electrons failed the same check (1.6 eV off, no better than no change), and oxynitrides, the interface's own dipole and the other properties are unchecked.", "properties": {"barrier for holes": {"bar": "missed, with an error in a change of 0.63 eV, where 0.5 was allowed and predicting no change gives 1.03", "least_change_taken_as_resolved": "0.65 eV"}}, "failed": {"barrier for electrons": "an error in a change of 1.63 eV, against a bar of 0.50 and 1.60 for predicting no change"}}, "known_limit": "Against 12 measured cases on GaN and SiC, ten of this method's conduction edges were within about 0.8 eV, as often high as low. MgO's was about 3 eV too low, and that of an oxide of Al and Ti 1.5 eV too high. So a change in the barrier for electrons between insulators was no better than predicting none.", "caveats": ["By our own rule, a cell is partly crystallised if its cations' strongest Bragg peak is over half a perfect crystal's. Glassy ones have 0.15 to 0.4 of it, and some lie between.", "The hybrid's gaps of these glasses can miss those of real films by about 2 eV either way. Silica's is 9.9 eV against a measured 8.9 (Afanas'ev and Stesmans, 2000), and MgO's barriers on GaN are 2.3 eV for holes and 0.1 for electrons, against a measured 1.2 and 2.8 (Supardan and colleagues, 2019)."], "against_photoemission": "This very pair wasn't compared. In the check's La₂O₃ on GaN, the barrier for holes is 0.97 eV below one group's measured value. Nitrogen moves the valence edge, and this design may miss by another amount.", "quench_ps": 13.8, "partly_crystallised": true, "strongest_bragg_peak_of_the_cations": 0.65, "barriers_ev": {"electrons": 0.725, "holes": -0.424}, "r2scan_gap_at_one_k_point_ev": 1.482, "largest_force_left_ev_angstrom": 0.111, "structure_from_learned_potential": {"lattice_angstrom": [[9.567, 5.524, 0.0], [-9.567, 5.524, 0.0], [0.0, 0.0, 49.696]], "sites_fractional": [["Ga", 0.0049, 0.5049, 0.5679], ["Ga", 0.1668, 0.8351, 0.5548], ["Ga", 0.0056, 0.0003, 0.5665], ["Ga", 0.1888, 0.3399, 0.5645], ["Ga", 0.3386, 0.6717, 0.5648], ["Ga", 0.3398, 0.1643, 0.5642], ["Ga", 0.4728, 0.4812, 0.5609], ["Ga", 0.6669, 0.8291, 0.5665], ["Ga", 0.5068, 0.9994, 0.5651], ["Ga", 0.6689, 0.3402, 0.5644], ["Ga", 0.8281, 0.6602, 0.5672], ["Ga", 0.8511, 0.1741, 0.57], ["N", 0.1695, 0.6685, 0.5514], ["N", 0.3392, 0.9983, 0.5502], ["N", 0.1706, 0.1634, 0.552], ["N", 0.3301, 0.5106, 0.5476], ["N", 0.5059, 0.835, 0.5518], ["N", 0.4996, 0.3296, 0.5499], ["N", 0.6579, 0.6555, 0.5534], ["N", 0.8367, 0.9996, 0.5544], ["N", 0.6766, 0.1716, 0.5544], ["N", 0.8388, 0.5025, 0.5524], ["N", 0.9942, 0.8288, 0.5521], ["N", 0.0131, 0.3395, 0.5541], ["Ga", 0.1669, 0.6632, 0.5116], ["Ga", 0.3369, 0.0024, 0.5109], ["Ga", 0.1668, 0.1663, 0.5126], ["Ga", 0.3324, 0.5012, 0.5101], ["Ga", 0.5008, 0.8331, 0.5126], ["Ga", 0.5006, 0.3328, 0.5113], ["Ga", 0.6655, 0.6656, 0.5132], ["Ga", 0.8334, 0.0008, 0.5139], ["Ga", 0.6695, 0.1678, 0.5137], ["Ga", 0.8346, 0.5007, 0.513], ["Ga", 0.9959, 0.8327, 0.5117], ["Ga", 0.0016, 0.334, 0.5139], ["N", 0.0, 0.5, 0.4994], ["N", 0.1667, 0.8333, 0.4994], ["N", 0.0, 0.0, 0.4994], ["N", 0.1667, 0.3333, 0.4994], ["N", 0.3333, 0.6667, 0.4994], ["N", 0.3333, 0.1667, 0.4994], ["N", 0.5, 0.5, 0.4994], ["N", 0.6667, 0.8333, 0.4994], ["N", 0.5, 0.0, 0.4994], ["N", 0.6667, 0.3333, 0.4994], ["N", 0.8333, 0.6667, 0.4994], ["N", 0.8333, 0.1667, 0.4994], ["Ga", 0.0, 0.5, 0.4601], ["Ga", 0.1667, 0.8333, 0.4601], ["Ga", 0.0, 0.0, 0.4601], ["Ga", 0.1667, 0.3333, 0.4601], ["Ga", 0.3333, 0.6667, 0.4601], ["Ga", 0.3333, 0.1667, 0.4601], ["Ga", 0.5, 0.5, 0.4601], ["Ga", 0.6667, 0.8333, 0.4601], ["Ga", 0.5, 0.0, 0.4601], ["Ga", 0.6667, 0.3333, 0.4601], ["Ga", 0.8333, 0.6667, 0.4601], ["Ga", 0.8333, 0.1667, 0.4601], ["N", 0.1667, 0.6667, 0.4472], ["N", 0.3333, 1.0, 0.4472], ["N", 0.1667, 0.1667, 0.4472], ["N", 0.3333, 0.5, 0.4472], ["N", 0.5, 0.8333, 0.4472], ["N", 0.5, 0.3333, 0.4472], ["N", 0.6667, 0.6667, 0.4472], ["N", 0.8333, 1.0, 0.4472], ["N", 0.6667, 0.1667, 0.4472], ["N", 0.8333, 0.5, 0.4472], ["N", 0.0, 0.8333, 0.4472], ["N", 1.0, 0.3333, 0.4472], ["Ga", 0.1667, 0.6667, 0.4078], ["Ga", 0.3333, 1.0, 0.4078], ["Ga", 0.1667, 0.1667, 0.4078], ["Ga", 0.3333, 0.5, 0.4078], ["Ga", 0.5, 0.8333, 0.4078], ["Ga", 0.5, 0.3333, 0.4078], ["Ga", 0.6667, 0.6667, 0.4078], ["Ga", 0.8333, 1.0, 0.4078], ["Ga", 0.6667, 0.1667, 0.4078], ["Ga", 0.8333, 0.5, 0.4078], ["Ga", 0.0, 0.8333, 0.4078], ["Ga", 1.0, 0.3333, 0.4078], ["N", 0.0, 0.5, 0.3949], ["N", 0.1667, 0.8333, 0.3949], ["N", 0.0, 0.0, 0.3949], ["N", 0.1667, 0.3333, 0.3949], ["N", 0.3333, 0.6667, 0.3949], ["N", 0.3333, 0.1667, 0.3949], ["N", 0.5, 0.5, 0.3949], ["N", 0.6667, 0.8333, 0.3949], ["N", 0.5, 0.0, 0.3949], ["N", 0.6667, 0.3333, 0.3949], ["N", 0.8333, 0.6667, 0.3949], ["N", 0.8333, 0.1667, 0.3949], ["Ga", 0.0, 0.5, 0.3555], ["Ga", 0.1667, 0.8333, 0.3555], ["Ga", 0.0, 0.0, 0.3555], ["Ga", 0.1667, 0.3333, 0.3555], ["Ga", 0.3333, 0.6667, 0.3555], ["Ga", 0.3333, 0.1667, 0.3555], ["Ga", 0.5, 0.5, 0.3555], ["Ga", 0.6667, 0.8333, 0.3555], ["Ga", 0.5, 0.0, 0.3555], ["Ga", 0.6667, 0.3333, 0.3555], ["Ga", 0.8333, 0.6667, 0.3555], ["Ga", 0.8333, 0.1667, 0.3555], ["N", 0.1667, 0.6667, 0.3427], ["N", 0.3333, 1.0, 0.3427], ["N", 0.1667, 0.1667, 0.3427], ["N", 0.3333, 0.5, 0.3427], ["N", 0.5, 0.8333, 0.3427], ["N", 0.5, 0.3333, 0.3427], ["N", 0.6667, 0.6667, 0.3427], ["N", 0.8333, 1.0, 0.3427], ["N", 0.6667, 0.1667, 0.3427], ["N", 0.8333, 0.5, 0.3427], ["N", 0.0, 0.8333, 0.3427], ["N", 1.0, 0.3333, 0.3427], ["H", 0.3333, 1.0, 0.3221], ["H", 0.1667, 0.1667, 0.3221], ["H", 0.3333, 0.5, 0.3221], ["H", 0.5, 0.8333, 0.3221], ["H", 0.6667, 0.6667, 0.3221], ["H", 0.6667, 0.1667, 0.3221], ["H", 0.8333, 0.5, 0.3221], ["H", 0.0, 0.8333, 0.3221], ["H", 1.0, 0.3333, 0.3221], ["Ga", 0.0029, 0.4984, 0.9974], ["Ga", 0.1718, 0.8499, 0.9995], ["Ga", 0.987, 0.99, 0.0002], ["Ga", 0.1738, 0.3325, 0.9995], ["Ga", 0.3283, 0.6749, 0.9989], ["Ga", 0.3214, 0.1357, 0.999], ["Ga", 0.4962, 0.4971, 0.0099], ["Ga", 0.6543, 0.8169, 0.0011], ["Ga", 0.5083, 0.9972, 0.9987], ["Ga", 0.6646, 0.3319, 0.9962], ["Ga", 0.8339, 0.6593, 0.9958], ["Ga", 0.8322, 0.1632, 0.0067], ["N", 0.1606, 0.6704, 0.0119], ["N", 0.3468, 0.9958, 0.0156], ["N", 0.1632, 0.1586, 0.0115], ["N", 0.3306, 0.5055, 0.0134], ["N", 0.4968, 0.8287, 0.0136], ["N", 0.4883, 0.3218, 0.0114], ["N", 0.6699, 0.6593, 0.0146], ["N", 0.8213, 0.9904, 0.0139], ["N", 0.6681, 0.1697, 0.0127], ["N", 0.8336, 0.4939, 0.0112], ["N", 0.9943, 0.8284, 0.0125], ["N", 0.0042, 0.3305, 0.0121], ["Ga", 0.1655, 0.6678, 0.0514], ["Ga", 0.3348, 0.9989, 0.0533], ["Ga", 0.1666, 0.1653, 0.0516], ["Ga", 0.3306, 0.5016, 0.0532], ["Ga", 0.499, 0.8332, 0.0523], ["Ga", 0.499, 0.3284, 0.0524], ["Ga", 0.6706, 0.6685, 0.0535], ["Ga", 0.8322, 0.9976, 0.0533], ["Ga", 0.6645, 0.1668, 0.0524], ["Ga", 0.8336, 0.4998, 0.0507], ["Ga", 0.9991, 0.8316, 0.0516], ["Ga", 0.0018, 0.3353, 0.0525], ["N", 0.0, 0.5, 0.0651], ["N", 0.1667, 0.8333, 0.0651], ["N", 0.0, 0.0, 0.0651], ["N", 0.1667, 0.3333, 0.0651], ["N", 0.3333, 0.6667, 0.0651], ["N", 0.3333, 0.1667, 0.0651], ["N", 0.5, 0.5, 0.0651], ["N", 0.6667, 0.8333, 0.0651], ["N", 0.5, 0.0, 0.0651], ["N", 0.6667, 0.3333, 0.0651], ["N", 0.8333, 0.6667, 0.0651], ["N", 0.8333, 0.1667, 0.0651], ["Ga", 0.0, 0.5, 0.1045], ["Ga", 0.1667, 0.8333, 0.1045], ["Ga", 0.0, 0.0, 0.1045], ["Ga", 0.1667, 0.3333, 0.1045], ["Ga", 0.3333, 0.6667, 0.1045], ["Ga", 0.3333, 0.1667, 0.1045], ["Ga", 0.5, 0.5, 0.1045], ["Ga", 0.6667, 0.8333, 0.1045], ["Ga", 0.5, 0.0, 0.1045], ["Ga", 0.6667, 0.3333, 0.1045], ["Ga", 0.8333, 0.6667, 0.1045], ["Ga", 0.8333, 0.1667, 0.1045], ["N", 0.1667, 0.6667, 0.1174], ["N", 0.3333, 1.0, 0.1174], ["N", 0.1667, 0.1667, 0.1174], ["N", 0.3333, 0.5, 0.1174], ["N", 0.5, 0.8333, 0.1174], ["N", 0.5, 0.3333, 0.1174], ["N", 0.6667, 0.6667, 0.1174], ["N", 0.8333, 1.0, 0.1174], ["N", 0.6667, 0.1667, 0.1174], ["N", 0.8333, 0.5, 0.1174], ["N", 0.0, 0.8333, 0.1174], ["N", 1.0, 0.3333, 0.1174], ["Ga", 0.1667, 0.6667, 0.1568], ["Ga", 0.3333, 1.0, 0.1568], ["Ga", 0.1667, 0.1667, 0.1568], ["Ga", 0.3333, 0.5, 0.1568], ["Ga", 0.5, 0.8333, 0.1568], ["Ga", 0.5, 0.3333, 0.1568], ["Ga", 0.6667, 0.6667, 0.1568], ["Ga", 0.8333, 1.0, 0.1568], ["Ga", 0.6667, 0.1667, 0.1568], ["Ga", 0.8333, 0.5, 0.1568], ["Ga", 0.0, 0.8333, 0.1568], ["Ga", 1.0, 0.3333, 0.1568], ["N", 0.0, 0.5, 0.1697], ["N", 0.1667, 0.8333, 0.1697], ["N", 0.0, 0.0, 0.1697], ["N", 0.1667, 0.3333, 0.1697], ["N", 0.3333, 0.6667, 0.1697], ["N", 0.3333, 0.1667, 0.1697], ["N", 0.5, 0.5, 0.1697], ["N", 0.6667, 0.8333, 0.1697], ["N", 0.5, 0.0, 0.1697], ["N", 0.6667, 0.3333, 0.1697], ["N", 0.8333, 0.6667, 0.1697], ["N", 0.8333, 0.1667, 0.1697], ["Ga", 0.0, 0.5, 0.209], ["Ga", 0.1667, 0.8333, 0.209], ["Ga", 0.0, 0.0, 0.209], ["Ga", 0.1667, 0.3333, 0.209], ["Ga", 0.3333, 0.6667, 0.209], ["Ga", 0.3333, 0.1667, 0.209], ["Ga", 0.5, 0.5, 0.209], ["Ga", 0.6667, 0.8333, 0.209], ["Ga", 0.5, 0.0, 0.209], ["Ga", 0.6667, 0.3333, 0.209], ["Ga", 0.8333, 0.6667, 0.209], ["Ga", 0.8333, 0.1667, 0.209], ["N", 0.1667, 0.6667, 0.2219], ["N", 0.3333, 1.0, 0.2219], ["N", 0.1667, 0.1667, 0.2219], ["N", 0.3333, 0.5, 0.2219], ["N", 0.5, 0.8333, 0.2219], ["N", 0.5, 0.3333, 0.2219], ["N", 0.6667, 0.6667, 0.2219], ["N", 0.8333, 1.0, 0.2219], ["N", 0.6667, 0.1667, 0.2219], ["N", 0.8333, 0.5, 0.2219], ["N", 0.0, 0.8333, 0.2219], ["N", 1.0, 0.3333, 0.2219], ["H", 0.3333, 1.0, 0.2425], ["H", 0.1667, 0.1667, 0.2425], ["H", 0.3333, 0.5, 0.2425], ["H", 0.5, 0.8333, 0.2425], ["H", 0.6667, 0.6667, 0.2425], ["H", 0.6667, 0.1667, 0.2425], ["H", 0.8333, 0.5, 0.2425], ["H", 0.0, 0.8333, 0.2425], ["H", 1.0, 0.3333, 0.2425], ["O", 0.7752, 0.3177, 0.8287], ["N", 0.405, 0.4092, 0.8633], ["La", 0.8624, 0.8638, 0.6335], ["O", 0.347, 0.5587, 0.9137], ["La", 0.5578, 0.5345, 0.6173], ["N", 0.8085, 0.0676, 0.8493], ["O", 0.5495, 0.9967, 0.9629], ["O", 0.8303, 0.0769, 0.7844], ["O", 0.5677, 0.5405, 0.7857], ["O", 0.7122, 0.2198, 0.9021], ["La", 0.1004, 0.5555, 0.6918], ["La", 0.458, 0.5113, 0.6827], ["O", 0.8259, 0.4061, 0.7019], ["N", 0.9589, 0.8862, 0.7771], ["La", 0.6463, 0.0674, 0.809], ["Mg", 0.2598, 0.4816, 0.8758], ["O", 0.4022, 0.0971, 0.8793], ["La", 0.6833, 0.4038, 0.795], ["N", 0.3322, 0.3937, 0.5948], ["La", 0.1488, 0.9065, 0.6835], ["Mg", 0.3903, 0.7247, 0.8298], ["O", 0.6799, 0.5055, 0.904], ["La", 0.5678, 0.2372, 0.6805], ["O", 0.065, 0.316, 0.8793], ["O", 0.5987, 0.0886, 0.7147], ["O", 0.5101, 0.9898, 0.6023], ["La", 0.168, 0.4507, 0.6235], ["O", 0.2247, 0.4453, 0.7136], ["N", 0.4711, 0.243, 0.8224], ["La", 0.9329, 0.8123, 0.8907], ["O", 0.2741, 0.9473, 0.7695], ["La", 0.4174, 0.4789, 0.7454], ["La", 0.5666, 0.6109, 0.883], ["O", 0.756, 0.9956, 0.6592], ["La", 0.276, 0.0169, 0.8123], ["Mg", 0.2073, 0.81, 0.9422], ["O", 0.3517, 0.0767, 0.6603], ["Mg", 0.8319, 0.1804, 0.6412], ["La", 0.5074, 0.1329, 0.9304], ["O", 0.9086, 0.1995, 0.6057], ["La", 0.2321, 0.1728, 0.873], ["O", 0.5827, 0.6935, 0.6545], ["La", 0.1752, 0.7705, 0.6199], ["Mg", 0.0931, 0.8535, 0.7501], ["O", 0.3656, 0.8906, 0.9175], ["La", 0.8307, 0.4829, 0.6332], ["O", 0.61, 0.4484, 0.6572], ["O", 0.9881, 0.7376, 0.6517], ["O", 0.996, 0.3461, 0.6615], ["La", 0.001, 0.3104, 0.8346], ["O", 0.3051, 0.6939, 0.9621], ["O", 0.0693, 0.7304, 0.9112], ["O", 0.0407, 0.0472, 0.9029], ["La", 0.1578, 0.1293, 0.9443], ["La", 0.5989, 0.2919, 0.8644], ["La", 0.861, 0.4975, 0.9328], ["O", 0.9411, 0.9958, 0.9647], ["O", 0.2373, 0.5273, 0.8361], ["La", 0.5052, 0.8048, 0.9326], ["N", 0.2269, 0.9799, 0.9677], ["O", 0.739, 0.8492, 0.9129], ["O", 0.8057, 0.6556, 0.6049], ["La", 0.2874, 0.8545, 0.8751], ["O", 0.3336, 0.6777, 0.6025], ["O", 0.6137, 0.1906, 0.7723], ["La", 0.7908, 0.2522, 0.7392], ["N", 0.5213, 0.3778, 0.7201], ["La", 0.0844, 0.2278, 0.6867], ["O", 0.6843, 0.2257, 0.644], ["La", 0.0443, 0.1082, 0.7587], ["O", 0.3812, 0.2557, 0.9253], ["O", 0.472, 0.7625, 0.8683], ["O", 0.2948, 0.2581, 0.7677], ["La", 0.5392, 0.4632, 0.9454], ["La", 0.3614, 0.3841, 0.816], ["Mg", 0.7984, 0.82, 0.9492], ["O", 0.7641, 0.7668, 0.8556], ["O", 0.6482, 0.3637, 0.6009], ["La", 0.403, 0.141, 0.7439], ["O", 0.824, 0.4679, 0.7579], ["La", 0.7862, 0.5678, 0.7218], ["O", 0.8914, 0.1086, 0.7222], ["Mg", 0.2087, 0.505, 0.9452], ["O", 0.6135, 0.7491, 0.9664], ["N", 0.2448, 0.6968, 0.6577], ["Mg", 0.6547, 0.8646, 0.8501], ["La", 0.8528, 0.1169, 0.8948], ["O", 0.3734, 0.8948, 0.8299], ["O", 0.223, 0.3543, 0.9636], ["O", 0.5801, 0.8227, 0.8123], ["La", 0.5115, 0.839, 0.6335], ["O", 0.036, 0.9872, 0.603], ["N", 0.0246, 0.5465, 0.6053], ["La", 0.9369, 0.9583, 0.8247], ["O", 0.0449, 0.7202, 0.7182], ["O", 0.0253, 0.4819, 0.9606], ["La", 0.6862, 0.9298, 0.7028], ["O", 0.0538, 0.0303, 0.6634], ["Mg", 0.5443, 0.1705, 0.6148], ["La", 0.2349, 0.1659, 0.6284], ["O", 0.1064, 0.92, 0.8554], ["N", 0.8181, 0.65, 0.9581], ["O", 0.1623, 0.0306, 0.7256], ["N", 0.6257, 0.7182, 0.7303], ["O", 0.3658, 0.1295, 0.5993], ["N", 0.2744, 0.362, 0.6566], ["La", 0.7032, 0.7863, 0.7744], ["N", 0.6373, 0.3348, 0.9593], ["O", 0.6555, 0.802, 0.6036], ["N", 0.1293, 0.1812, 0.8265]]}, "structure_after_r2scan": {"lattice_angstrom": [[9.567, 5.524, 0.0], [-9.567, 5.524, 0.0], [0.0, 0.0, 49.696]], "sites_fractional": [["Ga", 0.0043, 0.5073, 0.5682], ["Ga", 0.166, 0.8357, 0.5552], ["Ga", 0.0042, 0.0017, 0.5663], ["Ga", 0.1868, 0.3411, 0.5649], ["Ga", 0.3379, 0.6733, 0.5646], ["Ga", 0.3386, 0.1654, 0.5643], ["Ga", 0.4703, 0.4813, 0.561], ["Ga", 0.6666, 0.8312, 0.566], ["Ga", 0.5069, 0.0014, 0.5649], ["Ga", 0.6684, 0.3412, 0.5645], ["Ga", 0.8264, 0.6612, 0.5673], ["Ga", 0.8482, 0.1749, 0.5699], ["N", 0.1691, 0.6696, 0.5512], ["N", 0.3383, 0.9991, 0.5503], ["N", 0.1699, 0.1647, 0.5519], ["N", 0.3284, 0.5116, 0.5475], ["N", 0.5053, 0.8366, 0.5515], ["N", 0.4988, 0.3305, 0.55], ["N", 0.6564, 0.6563, 0.5533], ["N", 0.8362, 0.0014, 0.5539], ["N", 0.676, 0.1733, 0.5538], ["N", 0.838, 0.504, 0.5523], ["N", 0.9937, 0.83, 0.5521], ["N", 0.0116, 0.3406, 0.5541], ["Ga", 0.1668, 0.6635, 0.5118], ["Ga", 0.3368, 0.0024, 0.5112], ["Ga", 0.1668, 0.1666, 0.5128], ["Ga", 0.3322, 0.5012, 0.5102], ["Ga", 0.5007, 0.8333, 0.5126], ["Ga", 0.5005, 0.3329, 0.5115], ["Ga", 0.6651, 0.6654, 0.5134], ["Ga", 0.8334, 0.0013, 0.5139], ["Ga", 0.6695, 0.1682, 0.5138], ["Ga", 0.8346, 0.5009, 0.5132], ["Ga", 0.9957, 0.8328, 0.5119], ["Ga", 0.0017, 0.3343, 0.5142], ["N", 0.0, 0.5, 0.4994], ["N", 0.1667, 0.8333, 0.4994], ["N", 0.0, 0.0, 0.4994], ["N", 0.1667, 0.3333, 0.4994], ["N", 0.3333, 0.6667, 0.4994], ["N", 0.3333, 0.1667, 0.4994], ["N", 0.5, 0.5, 0.4994], ["N", 0.6667, 0.8333, 0.4994], ["N", 0.5, 0.0, 0.4994], ["N", 0.6667, 0.3333, 0.4994], ["N", 0.8333, 0.6667, 0.4994], ["N", 0.8333, 0.1667, 0.4994], ["Ga", 0.0, 0.5, 0.4601], ["Ga", 0.1667, 0.8333, 0.4601], ["Ga", 0.0, 0.0, 0.4601], ["Ga", 0.1667, 0.3333, 0.4601], ["Ga", 0.3333, 0.6667, 0.4601], ["Ga", 0.3333, 0.1667, 0.4601], ["Ga", 0.5, 0.5, 0.4601], ["Ga", 0.6667, 0.8333, 0.4601], ["Ga", 0.5, 0.0, 0.4601], ["Ga", 0.6667, 0.3333, 0.4601], ["Ga", 0.8333, 0.6667, 0.4601], ["Ga", 0.8333, 0.1667, 0.4601], ["N", 0.1667, 0.6667, 0.4472], ["N", 0.3333, 1.0, 0.4472], ["N", 0.1667, 0.1667, 0.4472], ["N", 0.3333, 0.5, 0.4472], ["N", 0.5, 0.8333, 0.4472], ["N", 0.5, 0.3333, 0.4472], ["N", 0.6667, 0.6667, 0.4472], ["N", 0.8333, 1.0, 0.4472], ["N", 0.6667, 0.1667, 0.4472], ["N", 0.8333, 0.5, 0.4472], ["N", 0.0, 0.8333, 0.4472], ["N", 1.0, 0.3333, 0.4472], ["Ga", 0.1667, 0.6667, 0.4078], ["Ga", 0.3333, 1.0, 0.4078], ["Ga", 0.1667, 0.1667, 0.4078], ["Ga", 0.3333, 0.5, 0.4078], ["Ga", 0.5, 0.8333, 0.4078], ["Ga", 0.5, 0.3333, 0.4078], ["Ga", 0.6667, 0.6667, 0.4078], ["Ga", 0.8333, 1.0, 0.4078], ["Ga", 0.6667, 0.1667, 0.4078], ["Ga", 0.8333, 0.5, 0.4078], ["Ga", 0.0, 0.8333, 0.4078], ["Ga", 1.0, 0.3333, 0.4078], ["N", 0.0, 0.5, 0.3949], ["N", 0.1667, 0.8333, 0.3949], ["N", 0.0, 0.0, 0.3949], ["N", 0.1667, 0.3333, 0.3949], ["N", 0.3333, 0.6667, 0.3949], ["N", 0.3333, 0.1667, 0.3949], ["N", 0.5, 0.5, 0.3949], ["N", 0.6667, 0.8333, 0.3949], ["N", 0.5, 0.0, 0.3949], ["N", 0.6667, 0.3333, 0.3949], ["N", 0.8333, 0.6667, 0.3949], ["N", 0.8333, 0.1667, 0.3949], ["Ga", 0.0, 0.5, 0.3555], ["Ga", 0.1667, 0.8333, 0.3555], ["Ga", 0.0, 0.0, 0.3555], ["Ga", 0.1667, 0.3333, 0.3555], ["Ga", 0.3333, 0.6667, 0.3555], ["Ga", 0.3333, 0.1667, 0.3555], ["Ga", 0.5, 0.5, 0.3555], ["Ga", 0.6667, 0.8333, 0.3555], ["Ga", 0.5, 0.0, 0.3555], ["Ga", 0.6667, 0.3333, 0.3555], ["Ga", 0.8333, 0.6667, 0.3555], ["Ga", 0.8333, 0.1667, 0.3555], ["N", 0.1667, 0.6667, 0.3427], ["N", 0.3333, 1.0, 0.3427], ["N", 0.1667, 0.1667, 0.3427], ["N", 0.3333, 0.5, 0.3427], ["N", 0.5, 0.8333, 0.3427], ["N", 0.5, 0.3333, 0.3427], ["N", 0.6667, 0.6667, 0.3427], ["N", 0.8333, 1.0, 0.3427], ["N", 0.6667, 0.1667, 0.3427], ["N", 0.8333, 0.5, 0.3427], ["N", 0.0, 0.8333, 0.3427], ["N", 1.0, 0.3333, 0.3427], ["H", 0.3333, 1.0, 0.3221], ["H", 0.1667, 0.1667, 0.3221], ["H", 0.3333, 0.5, 0.3221], ["H", 0.5, 0.8333, 0.3221], ["H", 0.6667, 0.6667, 0.3221], ["H", 0.6667, 0.1667, 0.3221], ["H", 0.8333, 0.5, 0.3221], ["H", 0.0, 0.8333, 0.3221], ["H", 1.0, 0.3333, 0.3221], ["Ga", 0.0025, 0.501, 0.9972], ["Ga", 0.1724, 0.8539, 0.999], ["Ga", 0.9891, 0.9948, 0.9998], ["Ga", 0.1724, 0.3364, 0.9993], ["Ga", 0.3285, 0.6794, 0.9988], ["Ga", 0.322, 0.1389, 0.9985], ["Ga", 0.4954, 0.4984, 0.0095], ["Ga", 0.654, 0.8188, 0.0011], ["Ga", 0.5089, 0.0013, 0.9985], ["Ga", 0.6667, 0.3369, 0.996], ["Ga", 0.8363, 0.6634, 0.9952], ["Ga", 0.8319, 0.1644, 0.0058], ["N", 0.1604, 0.6732, 0.0118], ["N", 0.3464, 0.998, 0.0154], ["N", 0.1644, 0.1633, 0.0114], ["N", 0.3309, 0.5086, 0.0131], ["N", 0.4975, 0.8325, 0.0135], ["N", 0.4892, 0.3241, 0.0114], ["N", 0.6693, 0.6607, 0.0143], ["N", 0.8216, 0.9923, 0.0138], ["N", 0.6691, 0.173, 0.0126], ["N", 0.8351, 0.4983, 0.0113], ["N", 0.9959, 0.833, 0.0124], ["N", 0.003, 0.3326, 0.012], ["Ga", 0.1651, 0.6682, 0.0512], ["Ga", 0.3348, 0.999, 0.0531], ["Ga", 0.1668, 0.1659, 0.0513], ["Ga", 0.3306, 0.5019, 0.053], ["Ga", 0.499, 0.8337, 0.0522], ["Ga", 0.4988, 0.3285, 0.0521], ["Ga", 0.6707, 0.6684, 0.0531], ["Ga", 0.8322, 0.998, 0.053], ["Ga", 0.6647, 0.1673, 0.0521], ["Ga", 0.8339, 0.5006, 0.0505], ["Ga", 0.9992, 0.8321, 0.0514], ["Ga", 0.0014, 0.3353, 0.0522], ["N", 0.0, 0.5, 0.0651], ["N", 0.1667, 0.8333, 0.0651], ["N", 0.0, 0.0, 0.0651], ["N", 0.1667, 0.3333, 0.0651], ["N", 0.3333, 0.6667, 0.0651], ["N", 0.3333, 0.1667, 0.0651], ["N", 0.5, 0.5, 0.0651], ["N", 0.6667, 0.8333, 0.0651], ["N", 0.5, 0.0, 0.0651], ["N", 0.6667, 0.3333, 0.0651], ["N", 0.8333, 0.6667, 0.0651], ["N", 0.8333, 0.1667, 0.0651], ["Ga", 0.0, 0.5, 0.1045], ["Ga", 0.1667, 0.8333, 0.1045], ["Ga", 0.0, 0.0, 0.1045], ["Ga", 0.1667, 0.3333, 0.1045], ["Ga", 0.3333, 0.6667, 0.1045], ["Ga", 0.3333, 0.1667, 0.1045], ["Ga", 0.5, 0.5, 0.1045], ["Ga", 0.6667, 0.8333, 0.1045], ["Ga", 0.5, 0.0, 0.1045], ["Ga", 0.6667, 0.3333, 0.1045], ["Ga", 0.8333, 0.6667, 0.1045], ["Ga", 0.8333, 0.1667, 0.1045], ["N", 0.1667, 0.6667, 0.1174], ["N", 0.3333, 1.0, 0.1174], ["N", 0.1667, 0.1667, 0.1174], ["N", 0.3333, 0.5, 0.1174], ["N", 0.5, 0.8333, 0.1174], ["N", 0.5, 0.3333, 0.1174], ["N", 0.6667, 0.6667, 0.1174], ["N", 0.8333, 1.0, 0.1174], ["N", 0.6667, 0.1667, 0.1174], ["N", 0.8333, 0.5, 0.1174], ["N", 0.0, 0.8333, 0.1174], ["N", 1.0, 0.3333, 0.1174], ["Ga", 0.1667, 0.6667, 0.1568], ["Ga", 0.3333, 1.0, 0.1568], ["Ga", 0.1667, 0.1667, 0.1568], ["Ga", 0.3333, 0.5, 0.1568], ["Ga", 0.5, 0.8333, 0.1568], ["Ga", 0.5, 0.3333, 0.1568], ["Ga", 0.6667, 0.6667, 0.1568], ["Ga", 0.8333, 1.0, 0.1568], ["Ga", 0.6667, 0.1667, 0.1568], ["Ga", 0.8333, 0.5, 0.1568], ["Ga", 0.0, 0.8333, 0.1568], ["Ga", 1.0, 0.3333, 0.1568], ["N", 0.0, 0.5, 0.1697], ["N", 0.1667, 0.8333, 0.1697], ["N", 0.0, 0.0, 0.1697], ["N", 0.1667, 0.3333, 0.1697], ["N", 0.3333, 0.6667, 0.1697], ["N", 0.3333, 0.1667, 0.1697], ["N", 0.5, 0.5, 0.1697], ["N", 0.6667, 0.8333, 0.1697], ["N", 0.5, 0.0, 0.1697], ["N", 0.6667, 0.3333, 0.1697], ["N", 0.8333, 0.6667, 0.1697], ["N", 0.8333, 0.1667, 0.1697], ["Ga", 0.0, 0.5, 0.209], ["Ga", 0.1667, 0.8333, 0.209], ["Ga", 0.0, 0.0, 0.209], ["Ga", 0.1667, 0.3333, 0.209], ["Ga", 0.3333, 0.6667, 0.209], ["Ga", 0.3333, 0.1667, 0.209], ["Ga", 0.5, 0.5, 0.209], ["Ga", 0.6667, 0.8333, 0.209], ["Ga", 0.5, 0.0, 0.209], ["Ga", 0.6667, 0.3333, 0.209], ["Ga", 0.8333, 0.6667, 0.209], ["Ga", 0.8333, 0.1667, 0.209], ["N", 0.1667, 0.6667, 0.2219], ["N", 0.3333, 1.0, 0.2219], ["N", 0.1667, 0.1667, 0.2219], ["N", 0.3333, 0.5, 0.2219], ["N", 0.5, 0.8333, 0.2219], ["N", 0.5, 0.3333, 0.2219], ["N", 0.6667, 0.6667, 0.2219], ["N", 0.8333, 1.0, 0.2219], ["N", 0.6667, 0.1667, 0.2219], ["N", 0.8333, 0.5, 0.2219], ["N", 0.0, 0.8333, 0.2219], ["N", 1.0, 0.3333, 0.2219], ["H", 0.3333, 1.0, 0.2425], ["H", 0.1667, 0.1667, 0.2425], ["H", 0.3333, 0.5, 0.2425], ["H", 0.5, 0.8333, 0.2425], ["H", 0.6667, 0.6667, 0.2425], ["H", 0.6667, 0.1667, 0.2425], ["H", 0.8333, 0.5, 0.2425], ["H", 0.0, 0.8333, 0.2425], ["H", 1.0, 0.3333, 0.2425], ["O", 0.782, 0.3458, 0.8309], ["N", 0.4037, 0.4376, 0.864], ["La", 0.8588, 0.8675, 0.6339], ["O", 0.3415, 0.5828, 0.913], ["La", 0.5574, 0.5375, 0.6173], ["N", 0.8209, 0.0905, 0.8478], ["O", 0.5517, 0.008, 0.9628], ["O", 0.8761, 0.2025, 0.7847], ["O", 0.5745, 0.5631, 0.7853], ["O", 0.7302, 0.2575, 0.9032], ["La", 0.0922, 0.5597, 0.6923], ["La", 0.4533, 0.5219, 0.6822], ["O", 0.8265, 0.4285, 0.7], ["N", 0.9545, 0.9227, 0.7775], ["La", 0.6595, 0.1043, 0.8106], ["Mg", 0.2614, 0.5093, 0.8743], ["O", 0.4169, 0.1234, 0.8795], ["La", 0.6898, 0.4302, 0.7956], ["N", 0.3313, 0.3955, 0.5942], ["La", 0.1441, 0.9206, 0.6843], ["Mg", 0.4003, 0.7561, 0.8282], ["O", 0.6939, 0.5278, 0.9024], ["La", 0.5676, 0.2498, 0.6808], ["O", 0.0689, 0.3436, 0.8774], ["O", 0.5965, 0.1093, 0.7161], ["O", 0.514, 0.997, 0.6018], ["La", 0.1716, 0.462, 0.6254], ["O", 0.2176, 0.4543, 0.714], ["N", 0.4843, 0.2833, 0.8239], ["La", 0.9346, 0.8295, 0.8919], ["O", 0.265, 0.9731, 0.7689], ["La", 0.4184, 0.4983, 0.7451], ["La", 0.5684, 0.6337, 0.8837], ["O", 0.7473, 0.9968, 0.6591], ["La", 0.2983, 0.0628, 0.8109], ["Mg", 0.2106, 0.8242, 0.9415], ["O", 0.3481, 0.0813, 0.6598], ["Mg", 0.8295, 0.1844, 0.6418], ["La", 0.5151, 0.1503, 0.93], ["O", 0.8995, 0.2008, 0.6055], ["La", 0.2445, 0.2009, 0.8729], ["O", 0.5806, 0.6954, 0.6524], ["La", 0.1736, 0.7764, 0.6211], ["Mg", 0.0849, 0.8859, 0.75], ["O", 0.3702, 0.9083, 0.9172], ["La", 0.8313, 0.4854, 0.6339], ["O", 0.6093, 0.4558, 0.6567], ["O", 0.9876, 0.7445, 0.6522], ["O", 0.9934, 0.3515, 0.6618], ["La", 0.0062, 0.3308, 0.8307], ["O", 0.3051, 0.7044, 0.9624], ["O", 0.0681, 0.7407, 0.9114], ["O", 0.0467, 0.0709, 0.9026], ["La", 0.1631, 0.144, 0.9442], ["La", 0.615, 0.3271, 0.8658], ["La", 0.8702, 0.5083, 0.9309], ["O", 0.9455, 0.0069, 0.9646], ["O", 0.247, 0.5569, 0.8334], ["La", 0.5049, 0.8166, 0.9326], ["N", 0.2276, 0.9884, 0.9676], ["O", 0.7389, 0.8532, 0.9132], ["O", 0.804, 0.659, 0.6046], ["La", 0.2985, 0.8837, 0.8737], ["O", 0.335, 0.6833, 0.6019], ["O", 0.6048, 0.2109, 0.7738], ["La", 0.7919, 0.2746, 0.7418], ["N", 0.5157, 0.396, 0.7193], ["La", 0.0869, 0.234, 0.6888], ["O", 0.6804, 0.2291, 0.6447], ["La", 0.0513, 0.1487, 0.7616], ["O", 0.3889, 0.2744, 0.9257], ["O", 0.4805, 0.7867, 0.8664], ["O", 0.3052, 0.283, 0.7689], ["La", 0.5578, 0.4857, 0.9451], ["La", 0.3698, 0.4181, 0.8164], ["Mg", 0.8007, 0.8316, 0.9496], ["O", 0.7705, 0.7841, 0.8556], ["O", 0.6494, 0.3652, 0.6008], ["La", 0.403, 0.1626, 0.7429], ["O", 0.8194, 0.4917, 0.7568], ["La", 0.7838, 0.5879, 0.7199], ["O", 0.8884, 0.1288, 0.7241], ["Mg", 0.2092, 0.5174, 0.9448], ["O", 0.6139, 0.7546, 0.9662], ["N", 0.2385, 0.688, 0.657], ["Mg", 0.6657, 0.8863, 0.849], ["La", 0.8694, 0.1519, 0.893], ["O", 0.3868, 0.9287, 0.829], ["O", 0.2153, 0.362, 0.9631], ["O", 0.5934, 0.8557, 0.8108], ["La", 0.5142, 0.8461, 0.633], ["O", 0.0314, 0.9906, 0.6028], ["N", 0.0242, 0.5539, 0.6052], ["La", 0.9557, 0.9744, 0.8265], ["O", 0.0376, 0.7477, 0.7191], ["O", 0.0232, 0.487, 0.9603], ["La", 0.6853, 0.9523, 0.7042], ["O", 0.0478, 0.0374, 0.6628], ["Mg", 0.5413, 0.1735, 0.6154], ["La", 0.2318, 0.17, 0.6283], ["O", 0.1168, 0.9397, 0.8561], ["N", 0.824, 0.6623, 0.9575], ["O", 0.1568, 0.062, 0.7239], ["N", 0.6241, 0.7386, 0.7298], ["O", 0.3624, 0.1299, 0.5993], ["N", 0.272, 0.3642, 0.6571], ["La", 0.7014, 0.7987, 0.7741], ["N", 0.6435, 0.3498, 0.9593], ["O", 0.6576, 0.8101, 0.6029], ["N", 0.1418, 0.202, 0.8252]]}, "definitions": "The barrier for holes is the channel's valence edge less the insulator's, and that for electrons is the insulator's conduction edge less the channel's. By our own rule, the glass's valence edge passes over one filled level for every 20 anions, which in oxides usually puts it 0.2 to 0.7 eV under the highest, and with nitrogen can put it further. Its conduction edge passes over up to as many empty levels that are spread over fewer than ten atoms.", "run_times": ["r²SCAN and HSE06 on the channel's crystal (4 atoms): 11 s on 16 vCPUs (Intel Xeon).", "melt, quench and vibrations of the glass with PET-MAD, 6 runs (91 atoms): 867 to 961 s each on 4 vCPUs (Intel Xeon).", "r²SCAN relaxation of the glass in the DFT code, 6 runs (91 atoms): 264 to 582 s each on 16 vCPUs (Intel Xeon).", "levels of the glass in the DFT code, once with HSE06 and twice with dielectric-dependent PBE0, 6 runs (91 atoms): 442 to 531 s each on 16 vCPUs (Intel Xeon).", "melt and quench of the insulator on the channel with PET-MAD, 10 runs (278 atoms): 821 to 1,419 s each on 16 vCPUs (AMD EPYC, Intel Xeon).", "r²SCAN relaxation of the stack in the DFT code, 10 runs (368 atoms): 492 to 2,160 s each on 16 vCPUs (Intel Xeon)."]}